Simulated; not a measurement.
{"formula": "NiTe2", "space_group": "P-3m1", "property": "relaxed structure and ground state", "method": {"name": "r²SCAN0", "program": "dft", "in_general": "The crystal is relaxed with density functional theory in a plane-wave PAW code, using r²SCAN0, a hybrid of r²SCAN with a quarter of exact exchange, with spin. DFT starts from a learned potential's guess (PET-MAD or PET-OMat) where that lies near the starting structure, and from the starting structure too where the guess goes far. A few collinear magnetic orders are tried wherever a moment survives, and the relaxation keeps the starting symmetry unless such an order lowers it. All this is at 0 K, for perfectly ordered crystals, without zero-point energy, spin–orbit coupling, a Hubbard U or long-range dispersion forces. Here r²SCAN relaxes each crystal first and searches its magnetic orders. r²SCAN0 then relaxes it again on a coarser k-mesh, and its energy is corrected to the usual mesh by the change that r²SCAN shows between the two. In HSE06, where we tested it, that leaves an error of about 2 meV per atom in an insulator, and up to 20 in a metal. Where both functionals give a crystal no moments and a gap of over 0.15 eV, and r²SCAN shows that the coarser mesh displaces its structure, that is corrected in the same way.", "caveats": ["Elemental Ni's magnetic order and energy are in doubt, since its d orbitals have several states. In our tests in HSE06, a ferromagnet of lower symmetry lay 0.05 eV per atom below the cubic one that was compared."]}, "notes": ["r²SCAN0 began from r²SCAN's result, and ran on a coarser k-mesh. Its energy is corrected to the usual mesh by the change that r²SCAN shows between the two, which in a metal leaves it uncertain by 5 to 20 meV per atom.", "Elemental Ni's magnetic order and energy are in doubt, since its d orbitals have several states. In our tests in HSE06, a ferromagnet of lower symmetry lay 0.05 eV per atom below the cubic one that was compared."], "caution": "Some of these results are doubtful; see the notes after them.", "structure": {"cell": {"a": 3.89, "c": 5.418}, "sites": [["Ni", "1a", 0, 0, 0], ["Te", "2d", "1/3", "2/3", 0.245]], "relaxed_in": "r²SCAN0", "starting_structure": "a measured one from the Crystallography Open Database", "before_relaxation": {"space_group": "P-3m1", "cell": {"a": 3.869, "c": 5.308}, "sites": [["Ni", "1a", 0, 0, 0], ["Te", "2d", "1/3", "2/3", 0.25]]}}, "values": {"volume_Å3_per_atom": 23.66, "density_g_per_cm3": 7.34, "formation_energy_eV_per_atom": -0.262, "band_gap_eV": 0.0, "magnetic_order": "ferromagnetic", "net_spin_moment_μB_per_formula_unit": 0.33, "largest_atomic_spin_moment_μB": 1.0}, "measured": ["Measured at an unlisted temperature: a = 3.869 Å and c = 5.308 Å (Tengner, Zeitschrift für anorganische und allgemeine Chemie 239, 126, 1938; COD 1539163). Cells that old were often given in kX units, and so may be 0.2% too short. The relaxed volume is 3.2% larger. In the measured cell, the relaxed fractional coordinates put every atom within 0.03 Å of its measured place."], "notes_on_the_results": {"notes": ["Relaxed NiTe₂: space group P-3m1, 3 atoms in the primitive cell, 23.66 Å³ per atom, 7.34 g/cm³", "Neighbours: Ni has 6 Te at 2.61 Å [NiTe₆ octahedron, angles 84 to 96°]. Te has 3 Ni at 2.61 Å. The shortest Ni–Ni distance is 3.89 Å.", "The strongest bonds, judged by their lengths, form layers, and the shortest contact between those is Te–Te at 3.56 Å.", "Formation energy: −0.262 eV per atom, from fcc Ni (space group Fm-3m, antiferromagnetic in the lowest state that our search found in r²SCAN0, unlike the real metal) and trigonal Te (space group P3_121).", "Magnetism: ferromagnetic, with a net moment of 0.33 μB per formula unit (μ₀M = 0.054 T). The moments within atomic spheres, whose radii are about 0.4 of each atom's shortest bond and so grow with it, are Ni 1.00, Te −0.18 μB. r²SCAN gives smaller moments or none. These came from a start with parallel high spins in r²SCAN0, which ended 78 meV per atom below its run from r²SCAN's state, before any atom moved. Opposed spins of that size weren't tried, so they may lie lower.", "r²SCAN had relaxed the crystal to 23.39 Å³ per atom.", "Band gap (r²SCAN0): none, so it is a metal. The run keeps the crystal's symmetry, so it would miss a gap that needs orbitals or charges to order."]}, "run_times": {"this_calculation": ["r²SCAN single point, 13 runs: from 4 s (3 atoms, 576 k-points, light settings) to 26 s (3 atoms, 3,468 k-points, spin-polarised) on 4 vCPUs, summing to 2.1 min.", "r²SCAN relaxation (3 atoms, 700 k-points, 7 steps): 10 s on 4 vCPUs (AMD EPYC).", "r²SCAN relaxation, 3 runs (3 atoms, 3,468 k-points, 6 steps): from 10 s to 42 s (spin-polarised) on 16 vCPUs, summing to 83 s.", "r²SCAN+U single point, 18 runs: from 4 s (3 atoms, 100 k-points, spin-polarised, light settings) to 24 s (3 atoms, 3,468 k-points, spin-polarised) on 4 vCPUs (AMD EPYC), summing to 3.0 min.", "r²SCAN+U single point, 4 runs (spin-polarised): from 9 s (12 atoms, 144 k-points, light settings) to 19 s (6 atoms, 1,800 k-points) on 16 vCPUs (AMD EPYC), summing to 46 s.", "r²SCAN+U search for the lowest filling of the orbitals (3 atoms, 36 k-points, spin-polarised, light settings): 11 s on 4 vCPUs (AMD EPYC).", "r²SCAN0 single point, 4 runs (3 atoms, 384 k-points): from 51 s to 3.2 min (spin-polarised) on 16 vCPUs, summing to 7.0 min.", "PBEsol+U single point (3 atoms, 36 k-points, spin-polarised): 4 s on 4 vCPUs (AMD EPYC).", "r²SCAN0 relaxation (3 atoms, 384 k-points, spin-polarised, 6 steps): 6.3 min on 16 vCPUs (AMD EPYC).", "Together these used 4.5 vCPU-hours."]}}